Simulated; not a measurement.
{"formula": "CaAgZn10", "space_group": "Pmmm", "property": "plasma frequency and Fermi velocity", "method": {"name": "r²SCAN", "program": "The DFT code and BoltzTraP2 26.3.1", "known_error": "In our tests on 28 metals, its plasma frequencies missed the measured ones by 13% in the median and were mostly too high, most of all in the magnets Fe and FeSn, at 1.7 and 2.6 times the measured."}, "notes": ["BoltzTraP2 interpolated the bands from 3328 irreducible k-points. The sums over the Fermi surface are at 300 K, without spin–orbit coupling. The plasma frequency is Drude's, unscreened. All electrons are taken to have one mean free path λ, which isn't calculated. Correlations that make electrons heavier are left out."], "values": {"plasma_frequency_eV": 5.69, "rms_fermi_velocity_1e5_m_per_s": 8.21, "resistivity_times_mean_free_path_1e-16_ohm_m2": 13.4, "lowest_plasma_frequency_eV": 5.07, "highest_plasma_frequency_eV": 6.32, "resistivity_times_mean_free_path_along_best_axis_1e-16_ohm_m2": 12.0, "resistivity_times_mean_free_path_along_worst_axis_1e-16_ohm_m2": 15.8}, "structure": {"cell": {"a": 4.248, "b": 5.137, "c": 9.002}, "sites": [["Ca", "1a", 0, 0, 0], ["Ag", "1g", 0, 0.5, 0.5], ["Zn", "1d", 0.5, 0, 0.5], ["Zn", "1f", 0.5, 0.5, 0], ["Zn", "2q", 0, 0, 0.346], ["Zn", "2r", 0, 0.5, 0.1918], ["Zn", "4v", 0.5, 0.2443, 0.245]], "relaxed_in": "r²SCAN", "starting_structure": "a calculated one from the Alexandria database"}, "ground_state": {"method": "r²SCAN", "program": "dft", "energy_above_hull_meV_per_atom": 105, "magnetic_order": "none"}, "notes_on_the_results": {"notes": ["The plasma frequency is 6.32 eV along a, 5.60 along c and 5.07 along b, with a root mean square of 5.69. On their own k-mesh, these sums have 0.30 states per eV and atom at the Fermi level.", "The resistivity times λ is 12.0 × 10⁻¹⁶ Ω m² along a, 13.0 along c and 15.8 along b, with a harmonic mean of 13.4."]}, "run_times": {"this_property": ["r²SCAN single point with band energies, 14 runs (12 atoms, 252 k-points): from 11 s (bands at 80 k-points) to 39 s (bands at 607 k-points) on 16 vCPUs, summing to 5.2 min.", "BoltzTraP2, band interpolation and Boltzmann transport, 4 runs (12 atoms): from 11 s (7 bands, 80 irreducible k-points) to 15 s (9 bands, 1,215 irreducible k-points) on 4 vCPUs (AMD EPYC), summing to 50 s.", "BoltzTraP2, band interpolation and Boltzmann transport (12 atoms, 8 bands, 3,328 irreducible k-points): 44 s on 32 vCPUs (Intel Xeon).", "Together these used 1.8 vCPU-hours."]}}